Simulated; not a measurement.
{"property": "the formation energy of a kink in a step, from a kinked vicinal face", "crystal": "fcc Rh", "terrace": "(111)", "step": "the B step (close-packed, with a triangular microfacet)", "kinked_faces": "(13 15 7)", "series": ["Kinks in the B step (close-packed, with a triangular microfacet) on Rh(111), by the kinks' spacing", "Kinks every 3.5 periods in the B step (close-packed, with a triangular microfacet) between the (111) terraces of fcc crystals, by the crystal"], "method": "Plane-wave PAW DFT in VASP 6.6.1, in r²SCAN+rVV10, PBEsol, RPBE and LDA, with the dataset Rh (made for PBE), a cutoff of 400 eV and 0.3 eV of first-order Methfessel–Paxton smearing, from which the energies are extrapolated to none. In rVV10, b is 11.95. PBEsol relaxed the atoms, keeping their symmetry, until no force passed 0.010 eV/Å, with rough real-space projectors and at least 12 k-points in the whole zone. Each method's energy is a single point on that structure, stretched to the method's own bulk lattice, on at least 52 k-points in PBEsol and as dense a mesh in the others. Each slab's energy includes a small correction for the truncation of its Ewald sum. The runs have no spin. There is no spin–orbit, zero-point or thermal term. No reconstruction was tried, though some real faces and edges have one.", "definitions": "At a kink a step moves sideways by one row of atoms. Its energy is that of a vicinal face with regularly kinked steps, less that of its terraces, from flat slabs, and less that of the same length of straight step, from a vicinal face with nearly the same terraces' width and thickness. It includes the kinks' interaction at this spacing. The distance between thermal kinks is an estimate for independent single kinks with no vibrational entropy: a × (1 + exp(ε/kT)/2), where a is the spacing of the edge's atoms and ε is the kink's energy. Each slab was cut from the bulk crystal with a centre of inversion, so that its two faces are alike, and no atom is held. Lengths are in Å, and atoms are listed from the outermost in. Neighbours are those within 3.20 Å as cut. An atom's move and the mean change in its distances to them are from the slab as cut. Its d centre is the mean energy of its filled d states, relative to the Fermi level.", "kink_energy_meV": {"r²SCAN+rVV10": 285, "PBEsol": 289, "RPBE": 235, "LDA": 301}, "changes_in_PBEsol's_kink_energy_in_numerical_checks": {"slabs about 9.5 Å thick in place of 12.5": "-27 meV (9%)", "a k-mesh about 1.25 times as coarse each way": "+0 meV (0%)"}, "trial_with_spin": "In r²SCAN+rVV10, on the relaxation's k-mesh and begun with 1 μB on each transition-metal atom, the thinner kinked slab kept up to 0.51 μB on an atom, and changed in energy by -11 meV for each kink, with its terrace and all that lies beneath.", "mean_distance_between_thermal_kinks_nm": {"25 °C": {"r²SCAN+rVV10": 8700.0, "PBEsol": 10000.0, "RPBE": 1200.0, "LDA": 16000.0}, "200 °C": {"r²SCAN+rVV10": 140.0, "PBEsol": 160.0, "RPBE": 42.0, "LDA": 210.0}, "400 °C": {"r²SCAN+rVV10": 18.0, "PBEsol": 20.0, "RPBE": 7.9, "LDA": 24.0}}, "straight_step's_energy_at_this_thickness_meV_per_period": {"r²SCAN+rVV10": 497, "PBEsol": 511, "RPBE": 392, "LDA": 544}, "in_PBEsol": {"kinked_slabs": [{"kinks'_spacing_ang": 9.3, "terraces'_mean_width_ang": 7.7, "missing_neighbours_per_kink_beyond_the_straight_step's": 1.0, "fall_in_the_kink's_energy_by_relaxation_meV": 24, "face": "(13 15 7)", "atoms": {"Rh": 67}, "thickness_in_the_terrace's_layers": 5.7, "cell_ang": [[9.622, 0.0, 0.0], [1.85, 7.789, 0.0], [0.0, 0.0, 23.8]], "upper_face's_atoms_that_lack_neighbours": ["Rh at 7.05 4.66 17.67; 6 neighbours; moved by +0.02 -0.07 -0.15; bonds -2.7%; d centre -2.19 eV", "Rh at 9.60 4.05 17.50; 7 neighbours; moved by -0.02 -0.06 -0.14; bonds -2.2%; d centre -2.39 eV", "Rh at 2.56 3.45 17.34; 7 neighbours; moved by -0.03 -0.05 -0.12; bonds -1.9%; d centre -2.36 eV", "Rh at 5.19 2.88 17.19; 8 neighbours; moved by +0.01 +0.00 -0.09; bonds -1.3%; d centre -2.47 eV", "Rh at 7.77 2.26 17.03; 9 neighbours; moved by +0.00 -0.01 -0.07; bonds -1.3%; d centre -2.65 eV", "Rh at 0.75 1.65 16.85; 9 neighbours; moved by +0.01 +0.00 -0.07; bonds -1.1%; d centre -2.65 eV", "Rh at 3.35 1.06 16.68; 9 neighbours; moved by +0.02 +0.02 -0.06; bonds -0.9%; d centre -2.63 eV", "Rh at 5.93 0.45 16.52; 9 neighbours; moved by +0.01 +0.02 -0.04; bonds -0.8%; d centre -2.61 eV", "Rh at 10.37 7.63 16.34; 9 neighbours; moved by +0.01 +0.03 -0.04; bonds -0.9%; d centre -2.63 eV", "Rh at 3.33 7.00 16.16; 9 neighbours; moved by +0.00 +0.02 -0.04; bonds -0.8%; d centre -2.63 eV", "Rh at 5.91 6.38 16.04; 10 neighbours; moved by -0.01 +0.02 +0.02; bonds -0.1%; d centre -2.73 eV", "Rh at 8.52 5.78 15.87; 11 neighbours; moved by +0.00 +0.03 +0.02; bonds -0.2%; d centre -2.92 eV", "Rh at 1.49 5.16 15.69; 11 neighbours; moved by +0.01 +0.02 +0.02; bonds -0.3%; d centre -2.95 eV", "Rh at 4.07 4.55 15.52; 11 neighbours; moved by +0.00 +0.03 +0.04; bonds -0.2%; d centre -2.94 eV"]}], "straight_slab": {"terraces'_width_ang": 7.7, "face": "(221)", "atoms": {"Rh": 19}, "thickness_in_the_terrace's_layers": 5.7, "cell_ang": [[2.669, 0.0, 0.0], [0.0, 8.006, 0.0], [0.0, 0.0, 23.3]], "upper_face's_atoms_that_lack_neighbours": ["Rh at 1.33 3.94 17.19; 7 neighbours; moved by +0.00 -0.06 -0.12; bonds -1.9%; d centre -2.33 eV", "Rh at 0.00 1.78 16.62; 9 neighbours; moved by +0.00 +0.00 -0.06; bonds -1.2%; d centre -2.65 eV", "Rh at 1.33 7.59 16.02; 9 neighbours; moved by +0.00 +0.03 -0.04; bonds -0.8%; d centre -2.62 eV", "Rh at 0.00 5.36 15.46; 11 neighbours; moved by +0.00 +0.02 +0.03; bonds -0.2%; d centre -2.92 eV"]}}, "bulk_lattices_ang": {"r²SCAN+rVV10": {"a": 3.795}, "PBEsol": {"a": 3.774}, "RPBE": {"a": 3.848}, "LDA": {"a": 3.754}}, "doubts": ["Some of these results are doubtful; see the notes after them."], "notes_on_the_results": {"doubts": ["In r²SCAN+rVV10, spin lowers the thinner kinked slab by 11 meV for each kink, so that method's values, which are without spin, aren't of its lowest state. The other methods weren't tried with spin."]}, "run_times": ["r²SCAN+rVV10 fit of a bulk lattice, in VASP (1 atoms): 94 s on 16 vCPUs (AMD EPYC).", "PBEsol fit of a bulk lattice, in VASP (1 atoms): 28 s on 16 vCPUs (Intel Xeon).", "RPBE fit of a bulk lattice, in VASP (1 atoms): 28 s on 16 vCPUs (AMD EPYC).", "LDA fit of a bulk lattice, in VASP (1 atoms): 46 s on 16 vCPUs (AMD EPYC).", "PBEsol relaxation of a slab, in VASP, 11 runs (4 to 19 atoms): 37 to 351 s each on 16 vCPUs (AMD EPYC, Intel Xeon).", "r²SCAN+rVV10 single point of a slab, in VASP, 10 runs (4 to 19 atoms): 109 to 1,158 s each on 16 vCPUs (AMD EPYC, Intel Xeon).", "PBEsol relaxation of a slab, in VASP, 2 runs (51 to 67 atoms): 599 to 1,021 s each on 32 vCPUs (AMD EPYC, Intel Xeon).", "r²SCAN+rVV10 single point of a slab, in VASP, 3 runs (51 to 67 atoms): 271 to 5,971 s each on 32 vCPUs (AMD EPYC).", "PBEsol single point of a slab, in VASP, 12 runs (4 to 19 atoms): 33 to 360 s each on 16 vCPUs (AMD EPYC).", "PBEsol single point of a slab, in VASP, 3 runs (51 to 67 atoms): 1,931 to 4,308 s each on 32 vCPUs (AMD EPYC).", "RPBE single point of a slab, in VASP, 10 runs (4 to 19 atoms): 57 to 379 s each on 16 vCPUs (AMD EPYC, Intel Xeon).", "RPBE single point of a slab, in VASP (67 atoms): 3,621 s on 32 vCPUs (AMD EPYC).", "LDA single point of a slab, in VASP, 10 runs (4 to 19 atoms): 38 to 440 s each on 16 vCPUs (AMD EPYC).", "LDA single point of a slab, in VASP (67 atoms): 3,129 s on 32 vCPUs (AMD EPYC)."]}